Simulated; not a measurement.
{"formula": "YBi", "space_group": "Fm-3m", "property": "surface energy and work function", "of": {"face": "(1 1 0)", "termination": "YBi, with YBi at 2.22 Å beneath it as cut"}, "method": {"name": "r²SCAN+rVV10 on a slab", "program": "dft", "known_error": "In our r²SCAN tests, work functions were 0.2 eV too low on average and up to 0.7 (37 faces of 16 crystals), and five elements' mean surface energies within 21% of measurement; compounds' are untested."}, "notes": ["The surface stress is rough: in our test on one face of a metal, it went from 0.8 to 1.9 N/m with the mesh and the thickness.", "The cut breaks 14.3 Y–Bi (3.15 Å) bonds per nm², for the two new faces together.", "The slab is bare and stoichiometric. A learned potential (PET-OMat) chose its cut and starting positions, from which r²SCAN+rVV10 relaxed it. A reconstruction may have been missed, and no other thickness was tried.", "The values leave out spin–orbit coupling."], "values": {"surface_energy_J_per_m2": 1.19, "work_function_eV": 3.93, "tensile_surface_stress_averaged_over_directions_N_per_m": 1.2, "outer_atoms_move_out_from_slab_middle_A": {"Y": -0.23, "Bi": 0.22}}, "structure": {"cell": {"a": 6.293}, "sites": [["Y", "4a", 0, 0, 0], ["Bi", "4b", 0.5, 0.5, 0.5]], "relaxed_in": "r²SCAN+rVV10", "starting_structure": "a calculated one from the Materials Project", "slab": {"atoms": 14, "thickness_A": 15.6, "surface_cell": {"a": 4.45, "b": 6.29, "gamma": 90.0}}}, "ground_state": {"method": "r²SCAN+rVV10", "program": "dft", "energy_above_hull_meV_per_atom": 0, "magnetic_order": "none"}, "notes_on_the_results": {"notes": ["Another cut of this face gives 1.0 J/m².", "The remaining notes are on the crystal's structure and ground state.", "Spin–orbit coupling takes the ground state's density of states at the Fermi level from 0.11 to 0.15 per eV per atom."]}, "run_times": {"this_property": ["The learned potential PET-OMat, first guess at the structure, which DFT may not use (2 atoms): 6 s on 4 vCPUs (Intel Xeon).", "The learned potential PET-OMat, screening and relaxations of candidate slabs, 3 runs (at most 112 atoms): from 20 s (1 face) to 31 s (8 faces) on 16 vCPUs, summing to 76 s.", "r²SCAN+rVV10 relaxation in a fixed cell, 5 runs (cell with vacuum): from 8 s (10 atoms, 81 k-points, 4 steps) to 29 s (28 atoms, 30 k-points, 4 steps) on 16 vCPUs (AMD EPYC), summing to 99 s.", "r²SCAN+rVV10 single point, 5 runs: from 15 s (2 atoms, 3,549 k-points) to 46 s (4 atoms, 1,872 k-points) on 4 vCPUs (AMD EPYC), summing to 2.5 min.", "r²SCAN+rVV10 single point, 4 runs (cell with vacuum): from 20 s (16 atoms, 104 k-points) to 40 s (28 atoms, 63 k-points) on 16 vCPUs (AMD EPYC), summing to 1.9 min.", "Together these used 87 vCPU-minutes.", "These runs were for 5 cuts of its faces together."]}}